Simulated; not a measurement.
{"formula": "CaMg2Cu", "space_group": "P4/nmm", "property": "Bader charges", "method": {"name": "r²SCAN, with Bader's analysis of the density", "program": "our DFT code", "known_error": "In our tests on over 100 crystals, our DFT code's and VASP's mean charges of an element differed by 0.01 e in the median, and by about 0.3 e at most, in perchlorates, where our DFT code's match a calculation with all the electrons."}, "notes": ["Sites are numbered by element in the order of the structure's list, and are given only where an element's atoms differ by 0.05 e or more.", "A Bader charge is not an oxidation state: in a salt it's usually smaller, and in an alloy it also counts how the atoms share the space.", "Our own script averages the atoms' charges, and gives any maximum of the density on a bond between two like atoms of a non-metal or metalloid to those atoms.", "Electrons between the atoms, as in an electride, count as an atom's unless the density has a maximum there."], "caution": "The crystal's structure or ground state is in some doubt; see the notes after the results.", "structure": {"origin_choice": 2, "cell": {"a": 4.14, "c": 10.874}, "sites": [["Ca", "2c", 0.25, 0.25, 0.2538], ["Mg", "2a", 0.75, 0.25, 0], ["Mg", "2c", 0.25, 0.25, 0.5759], ["Cu", "2c", 0.25, 0.25, 0.833]], "relaxed_in": "r²SCAN", "starting_structure": "a calculated one from the Alexandria database"}, "values": {"mean_charges_e": {"Ca": 1.31, "Mg": 0.67, "Cu": -2.64}, "charges_of_unlike_sites_e": {"Mg1": 1.27, "Mg2": 0.06}, "mean_basin_volumes_Å3": {"Ca": 15.9, "Mg": 18.3, "Cu": 40.7}}, "ground_state": {"method": "r²SCAN", "program": "our DFT code", "energy_above_hull_meV_per_atom": 72, "magnetic_order": "none"}, "notes_on_the_results": {"notes": ["The remaining notes are on the crystal's structure and ground state.", "Another structure of this formula, one from OQMD in space group Cmcm, lies 59 meV per atom below the crystal."]}, "run_times": {"this_property": ["Our DFT code, r²SCAN single point with Bader charges (8 atoms, 432 k-points): 26 s on 4 vCPUs (Intel Xeon)."]}}